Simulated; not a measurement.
{"defect": "Cl in place of O", "place": "8.4 Å from the electrode's outer plane at interface 1, in the amorphous Al₂O₃", "stack": "amorphous Al₂O₃ between Ru(0001) electrodes", "series": ["Cl in place of O, in a stack of amorphous Al₂O₃ between Ru(0001) electrodes, by its depth", "Impurities in place of O in the middle of the oxide, in a stack of amorphous Al₂O₃ between Ru(0001) electrodes, by the element", "Cl in place of O in the middle of the oxide, for amorphous Al₂O₃ between electrodes, by the electrode"], "model": "The clean cell has 215 atoms and an area of 95 Å², with sides of 9.8 and 9.8 Å. It repeats the electrode and the oxide with no vacuum, so it's a shorted capacitor with two interfaces, whose outer planes of metal are 18.9 Å apart. The electrode is 5 atomic planes of hcp Ru(0001). It has r²SCAN's lattice. The oxide has its exact formula, with no further oxygen for the electrode. So thin a glass lies partly in layers along the electrodes. The learned potential PET-MAD melted the oxide and cooled it over 19 ps to its bulk's density, with springs that kept the electrode whole and the layers from mixing. r²SCAN took the lowest of 3 such stacks, tried 14 local disturbances on it (none of the last round lowered it by over 0.06 eV), and relaxed its atoms and period. It is one model, and a real interface has many structures. A barrier comes from a straight line through the oxide's inner potentials, extended towards the metal, though in a glass they can bend. ", "method": "Plane-wave PAW DFT, with waves that fade out about a cutoff of 510 eV and end at 561, a shifted 2×2×1 k-mesh and 0.2 eV of Gaussian smearing, extrapolated to none. The meta-GGA r²SCAN and the screened hybrid HSE06 each relaxed all the atoms, and the meta-GGA LAK is a single point on r²SCAN's structures. Each functional's last run had a search for lower electronic states, and a free spin unless a note says otherwise. A hybrid gives the oxide the widest gap of these, and is the least suited to the metal. The learned potential PET-MAD relaxed 40 starts at this site. r²SCAN relaxed 3 of the resulting forms, and then the lowest with its ions moved as for a higher and a lower charge. HSE06 began from r²SCAN's lowest, from any near rival of another charge, and with those moves if a level lay near the Fermi level. Before r²SCAN's lowest form was chosen, another learned potential relaxed 64 distortions of the best so far, and r²SCAN relaxed 1 of the new forms that it gave. The lattice is the clean stack's. Every formation energy includes r²SCAN's step to a 4×4×1 mesh, which is −0.04 eV. The oxide's band edges are its bulk's in the same functional, lined up by the potential at its inner atoms. A glass's lie in the tails of its bands. The cell is neutral, so any charge on the defect comes from the electrodes, whose Fermi level sets it. Every value is for this cell's 10.5 × 10¹³ defects per cm², with no correction to a lone defect. Inside the oxide that density favours smaller charges, lowers a positive defect's levels and raises a negative one's. No value has vibrations or temperature.", "known_errors": "Against 10 measured barriers for electrons, in stacks with stoichiometric interfaces, HSE06 was 1.34 eV off on average (42% of their size), mostly too low. That failed our check, as it did no better between like cases than predicting no change. Against 8 measured barriers for electrons, in stacks with oxidised interfaces, HSE06 was 0.80 eV off on average (25% of their size), mostly too low. That failed our check, as it did no better between like cases than predicting no change. A defect's shift of the barrier had the measured sign in 9 of 9 cases in HSE06, as a median over sites, though 7 of those medians were under 0.1 eV. No formation energy or size of a shift was checked. Where this model's barriers differ from a real gate's, a defect inside the oxide can take another charge there, and its energy differs by about its charge times that. In r²SCAN, doubling the cell's area (at one k-point) lowered the formation energies of charged defects inside the oxide by 0.07 to 0.21 eV in HfO₂ (four cases, averaging 3.5% of their mean size) and by 0.4 to 0.5 eV in SiO₂ (three, 23%). It moved two in amorphous Al₂O₃ by −0.1 and +0.7 eV, the second of which had rebuilt the small cell's glass, and two at an interface by up to 0.06 eV. A harder search, from other random starts, agreed within 0.02 eV in 22 of 23 sampled cases, and lowered one O vacancy in a glass by 1.4 eV (23%). Both used only PET-MAD. Further starts from another learned potential lowered 5 of 50 cases by over 0.1 eV, by a median of 0.4 eV (19%) and up to 4.8, and the method says whether this case had those. No search annealed, so a lower form can still be missed, above all in a glass.", "notes": ["In r²SCAN Al144 has left its site, 9.4 Å from the electrode's outer plane at interface 1, in the amorphous Al₂O₃, for a place 2.0 Å away and 9.2 Å from the electrode's outer plane at interface 1, in the amorphous Al₂O₃. So the values are of the defect together with that rearrangement.", "In HSE06 and r²SCAN the bonding also changed over 5 Å from the defect (10 bonds), which is particular to this model, and the bands' shifts include that dipole. Atoms there moved by up to 1.3 Å, so in another cell the energy could differ by half an eV or more.", "By a continuum model that is good to about a factor of two, with a charge of +1 its periodic copies raise the formation energy by roughly 0.2 eV, against a lone defect's between the same electrodes.", "With a free spin HSE06 makes a false magnet of this electrode (0.30 μB on its average atom), so its values here have no spin."], "conventions": "A formation energy exchanges atoms with Cl₂ molecules and O₂ molecules. Edges and peaks count from the Fermi level, and the near atoms' places from the defect, with z rising through the oxide from interface 1 to 2. The barrier runs from the Fermi level to the oxide's conduction edge, and HSE06's is for its own relaxed stack. The bands' shift fades towards a far electrode because the two are shorted. A peak is one in the density of Kohn–Sham states on the oxide's atoms near the defect, between −5 and +2.8 eV, and isn't a charge transition level. An orbital of both spins that lay wholly on those atoms would count as two states. The defect's charge state counts from the clean site, and is inferred from the count of electrons, the spin and the electrode's gain of Bader electrons, where those agree. Other charge states are given if they were found within 0.7 eV in r²SCAN, or 0.35 in HSE06. The electrode's gain is a tenth to four fifths of the charge, since the oxide's polarisation offsets part of it, and its outer layer can take part.", "the_site_in_the_clean_stack_in_r²SCAN": [{"atom": "O175", "bonds_angstrom": ["Al 1.81", "Al 1.85", "Al 1.85"], "bader_charge": -1.72}], "inferred_charge_state": {"HSE06": "+1", "LAK": "+1", "r²SCAN": "+1"}, "agreement_of_the_functionals": {"formation_energy": "the same sign in all, with a spread of 0.46 eV, or 37% of its mean size"}, "relaxed_structure": {"HSE06": {"bonds_angstrom": {"Cl216": {"Al147": 2.25, "Al155": 2.65}}, "new_bonds_between_host_atoms_angstrom": {"O80–Al171": 2.24, "O85–Al94": 2.14, "Al87–O170": 1.97, "Al88–O195": 2.11, "O89–Al156": 1.97, "O90–Al189": 1.85, "O93–Al168": 1.93, "Al94–O116": 1.97, "Al104–O172": 2.25, "O108–Al194": 1.89, "O110–Al126": 2.04, "O120–Al144": 1.76, "O124–Al203": 2.1, "O125–Al155": 2.02, "O148–Al168": 1.99, "Al156–O157": 1.98, "O162–Al189": 1.81, "Al163–O201": 1.89, "O181–Al207": 2.13}, "broken_bonds_angstrom": {"O85–Al189": 3.06, "O90–Al144": 4.24, "O93–Al196": 2.69, "O100–Al186": 2.64, "O108–Al156": 3.47, "O110–Al194": 3.5, "Al112–O138": 2.45, "O116–Al189": 3.46, "O161–Al163": 2.67, "Al168–O191": 3.8}, "largest_move_of_a_host_atom_angstrom": {"within 5 Å": 1.71, "beyond": 1.27}, "near_atoms_angstrom": {"Cl216": [0.0, 0.0, 0.0], "Al147": [-0.98, -1.17, -1.66], "Al155": [1.71, -1.52, 1.34], "O195": [0.44, -0.38, -2.72], "O118": [-2.48, -1.28, -0.31], "O191": [2.6, 0.03, 1.13], "O90": [0.14, 1.55], "O111": [-2.07, 0.94, 1.89], "O179": [1.0, 2.48, -1.35], "O204": [0.67, 1.77], "Al141": [1.67, 0.99, 2.31], "Al168": [1.56, 1.02, -2.39], "Al109": [-1.12, 2.39, 1.54], "O125": [1.01, -0.52, 2.95], "Al144": [-3.14, 0.04, 0.71], "O99": [-1.75, 1.66, -2.21], "O162": [-2.55, -0.05]}}, "r²SCAN": {"bonds_angstrom": {"Cl216": {"Al147": 2.25, "Al155": 2.62}}, "new_bonds_between_host_atoms_angstrom": {"O85–Al94": 2.22, "Al87–O170": 2.01, "Al88–O195": 2.07, "O89–Al156": 1.99, "O90–Al189": 1.84, "O93–Al168": 1.94, "Al94–O116": 1.94, "O108–Al144": 1.91, "O110–Al126": 2.14, "O120–Al144": 1.78, "O124–Al203": 2.14, "O125–Al155": 2.01, "O148–Al168": 1.98, "Al156–O157": 1.99, "O162–Al189": 1.82, "Al163–O201": 1.91}, "broken_bonds_angstrom": {"O85–Al189": 2.95, "O90–Al144": 4.43, "O93–Al196": 2.63, "O100–Al186": 2.51, "O108–Al156": 3.04, "O110–Al194": 3.15, "Al112–O138": 2.4, "O116–Al189": 3.4, "O161–Al163": 2.57, "Al168–O191": 3.73}, "largest_move_of_a_host_atom_angstrom": {"within 5 Å": 1.95, "beyond": 0.97}}}, "other_minima_without_the_electronic_search": {"HSE06": [{"eV_higher": 0.32, "bonded_to": "two Al"}], "r²SCAN": [{"eV_higher": 0.2, "bonded_to": "two Al"}]}, "electrons": {"HSE06": {"those_edges_as_the_layer_of_defects_shifts_them_eV": {"valence": -3.37, "conduction": 2.07}, "peaks_that_it_adds_in_that_gap": "none found", "bader_electrons_gained_by_the_electrode": 0.35, "bader_charges": {"Cl216": -0.85, "Al147": 2.56, "Al155": 2.57}, "their_changes_from_the_clean_stack": {"Al147": -0.02, "Al155": 0.01}, "shift_of_the_oxide's_bands_eV_by_distance_from_that_interface": {"4 Å": 0.01, "6 Å": -0.01, "10 Å": -0.32, "13 Å": -0.42, "15 Å": -0.28}}, "LAK": {"those_edges_as_the_layer_of_defects_shifts_them_eV": {"valence": -2.77, "conduction": 1.71}, "peaks_that_it_adds_in_that_gap": "none found", "bader_electrons_gained_by_the_electrode": 0.35, "bader_charges": {"Cl216": -0.87, "Al147": 2.58, "Al155": 2.59}, "their_changes_from_the_clean_stack": {"Al147": -0.02, "Al155": 0.01}, "spin_on_the_near_atoms_muB": 0.0, "shift_of_the_oxide's_bands_eV_by_distance_from_that_interface": {"4 Å": 0.02, "6 Å": 0.02, "10 Å": -0.41, "13 Å": -0.44, "15 Å": -0.27}}, "r²SCAN": {"those_edges_as_the_layer_of_defects_shifts_them_eV": {"valence": -2.65, "conduction": 1.73}, "peaks_that_it_adds_in_that_gap": "none found", "bader_electrons_gained_by_the_electrode": 0.38, "bader_charges": {"Cl216": -0.86, "Al147": 2.58, "Al155": 2.58}, "their_changes_from_the_clean_stack": {"Al147": -0.02, "Al155": 0.01}, "spin_on_the_near_atoms_muB": 0.0, "shift_of_the_oxide's_bands_eV_by_distance_from_that_interface": {"4 Å": 0.02, "6 Å": 0.01, "10 Å": -0.39, "13 Å": -0.43, "15 Å": -0.27}}}, "run_times": ["search of the defect's forms with the learned potential PET-MAD (215 atoms): 397 s on 16 vCPUs (AMD EPYC).", "relaxation with r²SCAN, 8 runs (215 atoms): 51 to 679 s each on 16 vCPUs (AMD EPYC, Intel Xeon, Intel Xeon 6975P-C).", "single point with r²SCAN, 5 runs (215 atoms): 232 to 886 s each on 16 vCPUs (AMD EPYC, Intel Xeon).", "relaxations with a learned potential, and not DFT (215 atoms): 11 s on one shared H100.", "single point with HSE06, 2 runs (215 atoms): 47 to 897 s each on one H200.", "single point with HSE06 (215 atoms): 46 s on one H100.", "relaxation with HSE06 (215 atoms): 26 s on one H100.", "relaxation with HSE06, 3 runs (215 atoms): 359 to 1,517 s each on 32 vCPUs (AMD EPYC).", "single point with HSE06 (215 atoms): 1,830 s on 32 vCPUs (AMD EPYC 9755).", "single point with LAK, 3 runs (215 atoms): 1,353 to 6,491 s each on 16 vCPUs (AMD EPYC, Intel Xeon)."]}